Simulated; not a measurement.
{"defect": "a dangling bond on Si, backed by one Ge, one O and one Si", "passivant": "H", "place": "0.6 Å into the Si₀.₅Ge₀.₅ from interface 1, the upper (001) face of Si₀.₅Ge₀.₅ under SiO₂", "stack": "HfO₂/SiO₂ on Si₀.₅Ge₀.₅(001)", "series": ["one dangling bond's passivants (at H102, a dangling bond on Si, backed by one Ge, one O and one Si) in a stack of HfO₂/SiO₂ on Si₀.₅Ge₀.₅(001), by the passivant", "H on the dangling bonds in a stack of HfO₂/SiO₂ on Si₀.₅Ge₀.₅(001)", "H, at the dangling bond that H102 leaves in a stack of HfO₂/SiO₂ on Si(001), and in stacks of the same bonding, by the channel's share of Ge"], "model": "The clean cell has 289 atoms and is 10.9 × 10.9 Å in the plane. It repeats 16 Å of Si₀.₅Ge₀.₅, 6 Å of amorphous SiO₂, 10 Å of amorphous HfO₂ and 6 Å of amorphous SiO₂, with no vacuum. The cell is a periodic stack of 16 Å of Si₀.₅Ge₀.₅(001), at Si's r²SCAN lattice in the plane, and 10 Å of amorphous HfO₂, of about 9.5 g/cm³, with 6 Å of amorphous SiO₂ between them on each side. The alloy is ordered, and its outermost plane on each face is all Si. The channel's two faces have 24 Si–O and 4 Si–H bonds, and 2 Si–Si between their own atoms. The film has just enough oxygen to close every shell. The learned potentials NEP89 and PET-MAD melted the film and cooled it over about 160 ps, with restraints that kept the faces' chosen bonds, the layers and a small dipole, and kept it from crystallising. It was chosen from several such quenches for a clean gap and a weak field in the channel, in r²SCAN, as HfO₂/SiO₂ on Si(001), whose elements were then changed. r²SCAN made and undid 12 defects in it, to let it settle, and relaxed its atoms and its period. A real interface has many local structures, and this is only one model.", "method": "Plane-wave PAW DFT in our DFT code, with waves that fade out about a cutoff of 510 eV and end at 561, the one k-point (¼, ¼, ¼) and 0.01 eV of Gaussian smearing. The meta-GGA r²SCAN and the screened hybrid HSE06 each relaxed all the atoms, at a fixed lattice. The learned potential PET-MAD, which knows no charge, relaxed 12 starts of the bare defect and 13 with the passivant, and proposed their forms. Rough neutral single points, and then the relaxed states' orbitals, suggested which charges could be stable with the Fermi level between about -1.6 and 2.5 eV on HSE06's scale below. No charge past ±4 was tried, nor past ±2 in a cell that differs from the clean one only by an O atom or an added H. r²SCAN relaxed the likeliest forms, and any that were built by rule, with the charge +1, 0 or −1 when bare and 0 with the passivant. In each charge that the passivated one held, it also relaxed any new form among the lowest two that another learned potential found from those forms and 32 or more distortions. HSE06 relaxed the lowest of them, and further starts. Each charge's lowest state was then solved again with a free spin and a search for lower electronic states. A charge counts only if it stays at the defect, and its periodic images are removed by this study's own solution of Komsa and Pasquarello's model for layered dielectrics. The single points are only of the charges that HSE06 holds. So small a cell can't show a shallow level. A layer's band edges are calculated apart, in the same functional on a k-mesh, and lined up by the potential at its inner atoms. They are the bulk material's, and lack a thin layer's confinement, though a monolayer's are those of the lone sheet. A crystal's have r²SCAN's shift from spin–orbit coupling, which nothing else has, and a glass's lie in the tails of its bands. No energy has vibrations or temperature.", "known_errors": "Against 10 measured activation energies of H₂'s reaction with dangling bonds and of the H's loss, with zero-point terms, HSE06 was 0.35 eV off on average (16% of their size). That missed our marks, but beat predicting no change between like cases. The others' mean misses were: HISS 0.36 eV (17%), r²SCAN 0.39 eV (18%). At the Si and Ge of a channel, its barriers counted from H₂ in the gas were on average 0.33 eV too low (21%), and its energies to free an H atom 0.48 eV too high (18%). Some of the measured barriers count from H₂ dissolved in the oxide, which could move that first error by 0.1 eV (6%) either way. Those are all in Si, SiGe, SiC or SiO₂, and no other material's, passivant's or step's energy was checked. r²SCAN's anharmonic X–H stretches were on average 2.6% from 12 measured ones, some of them on free surfaces. That failed our check, as it did no better between like cases than predicting no change. Against 10 measured levels of dangling bonds at Si and SiC under SiO₂, HSE06 was 0.58 eV off on average (28% of the gap). That failed our check, as it did no better between like cases than predicting no change. On Si its +1/0 levels were on average 0.31 eV too low (28%), and its 0/−1 levels 0.13 eV too high (12%). On SiC those of a C adatom over a second-layer C, which may not be the measured centre, were 2.01 eV too high (62%). Against 46 measured levels of main-group defects in bulk crystals, placed in the middle of such stacks' channels, HSE06 gave a value for 43, and was 0.13 eV off on average (7% of the gap). That missed our marks, but beat predicting no change between like cases. Against 24 measured levels of transition metals placed likewise, HSE06 was 0.18 eV off on average (13% of the gap). That passed our check. Against 9 measured levels in insulators, which are less surely assigned, HSE06 gave a value for 7, and was 0.54 eV off on average (8% of the insulator's calculated gap), mostly too low. That missed our marks, but beat predicting no change between like cases. Against 36 measured valence offsets at insulators, HSE06 was 0.73 eV off on average (36% of their size), mostly too low. That missed our marks, but beat predicting no change between like cases. HSE06's isotropic hyperfine couplings were a median of 22% from 9 measured ones. That missed our marks, but beat predicting no change between like cases. This stack's HSE06 barrier for holes from amorphous HfO₂ into amorphous SiO₂, as a mean over its interfaces, is 0.54 eV (53%) under the median of 2 laboratories' measurements. This stack's HSE06 barrier for electrons from Si₀.₅Ge₀.₅ into amorphous SiO₂, as a mean over its interfaces, is 0.75 eV (24%) under one laboratory's measurement. A 4×4 k-mesh moved r²SCAN's formation energies of seven defects by up to 0.03 eV (about 1%) in a stack on Si that is 12 Å wide, and a Si vacancy's by 0.18 eV (about 5%) in one of 11 Å. The search for forms had one round unless the method says two, and it can miss a lower one, above all in a glass. After one round, a harder search put some charge over 0.1 eV lower in r²SCAN in 18 of 70 random defects, by 0.55 eV on average (19% of those formation energies) and up to 1.3. After two, a third round did so in 8 of 50 others, by 0.47 eV on average (23% of those formation energies) and up to 1.0. A state with fewer than two unpaired electrons had our DFT code's light search for lower electronic states, and its standard one lowered none of 180 such states. In 139 defects, VASP's r²SCAN levels on the same structures differed by 0.02 eV on average (0.8% of the first layer's HSE06 gap). In 73 cases drawn at random, a wider search from another seed found a passivated form over 0.1 eV lower in r²SCAN for 21, by up to 3.44 eV (74% of its binding energy). In 69 cases, VASP's r²SCAN binding energy on the same structures differed by 0.03 eV on average (0.5%).", "notes": ["The passivated site is the clean stack's own, which was built round this H.", "In each charge the search preferred forms in which the passivant stays as a cap on that atom. One with other bonds can be lower.", "The lone interstitial: In HSE06's charge +1 it brings the new bonds Si47–H290 and Si52–H290. In HSE06's charge −1 it brings the new bond Si58–H290.", "Bare: At a level outside the gap of Si₀.₅Ge₀.₅, one of the two charges would in time give its carrier to those bands. It stays at the defect here, since this thin cell's gap is wider or its own atoms hold it.", "With the passivant: No other charge was run, as no form had an orbital at the defect that could take one in that range. This cell can't show a shallow level."], "conventions": "Edges, levels and orbitals count from each functional's own valence edge of Si₀.₅Ge₀.₅, where that layer comes nearest to the bare defect, though a lone interstitial inside that layer counts from the edge at its own place. A built-in field makes that edge vary with depth, which moves any energy that changes the charge. A binding energy is what it takes to remove the passivant, and a reaction energy is negative where passivation gives energy off. An energy at an edge or at mid-gap has the Fermi level there in Si₀.₅Ge₀.₅, and each defect in its lowest held charge. Atoms keep their numbers in the clean stack, added ones follow those, and z runs across the layers. Each near atom is at its periodic image nearest the defect, so a bond may cross the cell's edge. An IAO charge is an atom's charge in our DFT code's intrinsic atomic orbitals.", "band_edges_eV": {"HSE06": {"Si₀.₅Ge₀.₅": {"valence": 0.0, "conduction": 0.74}, "amorphous SiO₂": {"valence": -4.49, "conduction": 2.98}, "amorphous HfO₂": {"valence": -3.71, "conduction": 1.85}}, "HISS": {"Si₀.₅Ge₀.₅": {"valence": 0.0, "conduction": 0.98}, "amorphous SiO₂": {"valence": -5.02, "conduction": 3.52}, "amorphous HfO₂": {"valence": -4.18, "conduction": 2.18}}, "TASK": {"Si₀.₅Ge₀.₅": {"valence": 0.0, "conduction": 0.72}, "amorphous SiO₂": {"valence": -4.26, "conduction": 4.24}, "amorphous HfO₂": {"valence": -3.42, "conduction": 1.9}}, "r²SCAN": {"Si₀.₅Ge₀.₅": {"valence": 0.0, "conduction": 0.42}, "amorphous SiO₂": {"valence": -3.86, "conduction": 2.5}, "amorphous HfO₂": {"valence": -3.15, "conduction": 1.29}}, "G₀W₀ from HSE06, in the bulk crystal, on HSE06's scale, with no like correction to the defect's levels": {"known_error": "G₀W₀'s edges aren't shown to be better than the hybrids'. It has no vertex terms or vibrations, its gap of Si is 1.41 eV, or 26% over the 1.12 measured at room temperature, and a start from r²SCAN made seven crystals' gaps 6 to 15% narrower.", "Si₀.₅Ge₀.₅": {"valence": -0.55, "conduction": 0.43}}}, "binding_energy_eV": {"against a free H atom": {"with both in charge 0": {"HSE06": 3.52, "HISS": 3.6, "r²SCAN": 3.55}, "at the valence edge": {"HSE06": 3.52, "HISS": 3.55, "r²SCAN": 3.55}, "at mid-gap": {"HSE06": 3.52, "HISS": 3.6, "r²SCAN": 3.55}, "at the conduction edge": {"HSE06": 3.52, "HISS": 3.6, "r²SCAN": 3.55}}, "against interstitial H, as found at one place 6.7 Å into the Si₀.₅Ge₀.₅": {"at the valence edge, where HSE06 gives that the charge +1": {"HSE06": 2.54, "r²SCAN": 2.65}, "at mid-gap, where HSE06 gives that the charge −1": {"HSE06": 2.65, "r²SCAN": 2.55}, "at the conduction edge, where HSE06 gives that the charge −1": {"HSE06": 2.28, "r²SCAN": 2.34}}}, "reaction_energy_at_mid-gap_eV": {"exchanging atoms with H₂ molecules": {"HSE06": -1.25, "HISS": -1.34, "r²SCAN": -1.22}}, "effect on the gap of Si₀.₅Ge₀.₅": {"bare, it is neutral across the gap; with the passivant, it is neutral across the gap": ["HSE06", "r²SCAN"], "bare, it has a deep level in the gap; with the passivant, it is neutral across the gap": ["HISS"]}, "lowest_held_charges_as_the_Fermi_level_rises_through_that_gap": {"bare": {"HSE06": ["0"], "HISS": ["+1", "0"], "TASK": ["0"], "r²SCAN": ["0"]}, "passivated": {"HSE06": ["0"], "HISS": ["0"], "r²SCAN": ["0"]}}, "charge_transition_levels_eV": {"bare": {"+1/0": {"HSE06": -0.01, "HISS": 0.05, "TASK": -0.22, "r²SCAN": -0.26}, "0/−1": {"HSE06": 0.83, "HISS": 1.13, "TASK": 0.8, "r²SCAN": 0.6}}, "passivated": "No deep level was found."}, "agreement_of_the_functionals": {"spread_of_the_binding_energy_at_mid-gap": "0.08 eV, or 2% of HSE06's binding energy", "all_give_the_reaction_with_the_elements_one_sign": true, "all_give_one_effect_on_the_gap": false}, "bare_at_mid-gap_in_HSE06": [{"charge": "0", "net_spin_moment_mu_B": 1, "atoms": [{"atom": "Si91", "bonds_angstrom": {"O97": 1.661, "Si88": 2.328, "Ge81": 2.351}, "bond_angles_degrees": [107.2, 107.5, 112.0], "iao_charge": 0.54, "iao_charge_in_the_clean_stack": 0.69}], "largest_move_of_a_host_atom_angstrom": {"within 5 Å": 0.07, "beyond": 0.04}, "hirshfeld_spins": {"Si91": 0.55}, "hyperfine_couplings_MHz": [{"atom": "Si91", "isotope": "Si-29", "isotropic": -494.7, "principal_values": [-626.2, -430.6, -427.4]}, {"atom": "Si88", "isotope": "Si-29", "isotropic": -34.6, "principal_values": [-48.7, -28.5, -26.6]}, {"atom": "O97", "isotope": "O-17", "isotropic": -26.0, "principal_values": [-39.0, -19.9, -19.2]}, {"atom": "Si80", "isotope": "Si-29", "isotropic": -27.0, "principal_values": [-33.9, -24.4, -22.8]}], "localised_orbitals": [{"eV": -0.42, "spin": "up", "filling": 1.0, "share_on_the_near_atoms": 0.74, "largest_shares": {"Si91": 0.37, "Ge81": 0.08, "Si88": 0.07}}], "included_correction_for_periodic_images_eV": 0.0}], "passivated_in_HSE06": [{"charge": "0", "net_spin_moment_mu_B": 0, "atoms": [{"atom": "Si91", "bonds_angstrom": {"H102": 1.478, "O97": 1.661, "Si88": 2.324, "Ge81": 2.339}, "bond_angles_degrees": [107.7, 107.7, 107.9, 109.7, 110.7, 113.1], "iao_charge": 0.69, "iao_charge_in_the_clean_stack": 0.69}, {"atom": "H102", "bonds_angstrom": {"Si91": 1.478}, "iao_charge": -0.1, "iao_charge_in_the_clean_stack": -0.1}], "distances_across_the_defect_angstrom": {"Si91–H102": 1.48}, "largest_move_of_a_host_atom_angstrom": {"within 5 Å": 0.0, "beyond": 0.0}, "included_correction_for_periodic_images_eV": 0.0, "near_atoms_angstrom": {"H102": [0.37, 0.32, 0.55], "Si91": [-0.37, -0.32, -0.55], "O97": [-1.46, -1.43, 0.04], "Ge81": [1.18, -1.47, -1.88], "Si88": [-1.57, 1.28, -1.73], "O129": [-1.19, 0.37, 2.44], "O272": [0.72, -1.56, 2.49], "Si217": [-0.73, -1.05, 3.08], "Si175": [-1.44, 1.96, 2.62], "O101": [2.71, -2.25, 0.83], "Si94": [-2.57, -2.56, -0.4], "O107": [-2.3, 2.52, 1.36], "Si96": [-3.0, 2.29, -0.12], "O205": [-0.01, 2.7, 2.65], "Si90": [2.26, -3.03, -0.52], "Si119": [2.23, -2.17, 2.37], "O103": [2.14, 3.15, 1.11], "Si80": [-2.96, -0.08, -3.07], "Ge73": [-0.22, -2.91, -3.18]}}], "hydrogen's_vibrations_in_r²SCAN": {"charge": "0", "stretches_with_only_that_bond's_atoms_moving_per_cm": [{"bond": "Si91–H102", "length_angstrom": 1.479, "with_H": {"harmonic": 2227, "anharmonic_fundamental": 2157}, "with_D": {"harmonic": 1603, "anharmonic_fundamental": 1566}}], "harmonic_modes_of_its_H_with_all_other_atoms_held_per_cm": [675, 795, 2192], "their_zero_point_energy_eV": {"H": 0.227, "D": 0.161}}, "run_times": ["r²SCAN relaxation in our DFT code, 23 runs (288 to 290 atoms): 192 to 1,393 s each on 16 vCPUs (AMD EPYC, Intel Xeon).", "search of the defect's forms with the learned potential PET-MAD, 4 runs (288 to 290 atoms): 206 to 330 s each on 16 vCPUs (AMD EPYC, Intel Xeon).", "r²SCAN single point with a search for lower states in our DFT code, 9 runs (288 to 290 atoms): 232 to 912 s each on 32 vCPUs (AMD EPYC, AMD EPYC 9755, Intel Xeon).", "r²SCAN rough single points on the proposed forms in our DFT code, 6 runs (288 to 290 atoms): 112 to 286 s each on 16 vCPUs (AMD EPYC, AMD EPYC 9R45, Intel Xeon).", "r²SCAN relaxation in our DFT code, 13 runs (288 to 290 atoms): 212 to 809 s each on 32 vCPUs (AMD EPYC, AMD EPYC 9755, Intel Xeon).", "HSE06 relaxation in our DFT code, 4 runs (288 to 289 atoms): 28 to 46 s each on one H200.", "HSE06 single point with a search for lower states in our DFT code, 4 runs (288 to 289 atoms): 79 to 83 s each on one H200.", "HISS single point with a search for lower states in our DFT code, 4 runs (288 to 289 atoms): 82 to 107 s each on one H200.", "TASK single point with a search for lower states in our DFT code, 4 runs (288 to 289 atoms): 223 to 1,350 s each on 32 vCPUs (AMD EPYC, Intel Xeon).", "relaxations with a learned potential, and not DFT, 7 runs (289 to 290 atoms): 5 to 14 s each on one shared H100.", "HSE06 relaxation in our DFT code, 4 runs (289 to 290 atoms): 326 to 1,599 s each on 32 vCPUs (AMD EPYC, Intel Xeon).", "HSE06 single point with a search for lower states in our DFT code (289 atoms): 3,218 s on 60 vCPUs (AMD EPYC).", "HISS single point with a search for lower states in our DFT code (289 atoms): 110 s on one H100.", "r²SCAN displacements of hydrogen in our DFT code (289 atoms): 1,672 s on 16 vCPUs (Intel Xeon).", "HSE06 relaxation in our DFT code, 8 runs (290 atoms): 25 to 61 s each on one H100.", "HSE06 single point with a search for lower states in our DFT code, 4 runs (290 atoms): 74 to 93 s each on one H100.", "r²SCAN relaxation in our DFT code (290 atoms): 17 s on one H100."]}